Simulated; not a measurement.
{"formula": "CeFeI6", "space_group": "P-31m", "property": "magnetic ordering temperature, exchange couplings and magnons", "method": {"name": "r²SCAN+U+rVV10 (U = 2.5 eV on Fe) fit to collinear orders' energies, with a classical Monte Carlo", "program": "The DFT code and UppASD 6.0.2", "known_error": "On oxides and fluorides with a U it was mostly too low, and came within a quarter of the measured ordering temperature for 7 of 9 in our first test but only 1 of 11 in a second, where it gave 0.1 to 2 times the measured one, and it was far too high for a ferromagnetic iodide."}, "notes": ["These values belong to the calculated collinear order, which may well not be the real one, and another order would have others.", "The couplings are from the energies of collinear orders, with the relaxed crystal held. 10 runs were made, in cells of up to 32 atoms. The k-meshes have 16 to 36 points.", "The Curie–Weiss temperature is much rougher than an ordering temperature, and can have the wrong sign where couplings compete.", "With the same couplings, quantum spins S would have mean-field and Curie–Weiss temperatures (S + 1)/S times as large as these classical ones.", "With a U the couplings and magnons may still be too strong. Classical spins order too low, which can hide that in the temperature.", "The values leave out spin–orbit coupling.", "The remaining notes are on the crystal's structure and ground state.", "r²SCAN leaves the 4f electron of trivalent Ce at the Fermi level, which can make an insulator a metal. A partly filled 4f shell has several states in r²SCAN, and a calculation can end in one that is up to 0.1 eV per atom above the lowest.", "In our tests on five chlorides and bromides, the gap in r²SCAN with a U was up to 1.5 eV too narrow.", "r²SCAN+U+rVV10 can choose the wrong magnetic order, or give one to a crystal that really has none."], "caution": "Some of these results are doubtful; see the notes after them.", "structure": {"cell": {"a": 7.257, "c": 6.972}, "sites": [["Ce", "1a", 0, 0, 0], ["Fe", "1b", 0, 0, 0.5], ["I", "6k", 0.3253, 0, 0.2674]], "relaxed_in": "r²SCAN+U+rVV10 (U = 2.5 eV on Fe)", "starting_structure": "a calculated one from the Alexandria database"}, "values": {"neel_temperature_K": null}, "ground_state": {"method": "r²SCAN+U+rVV10", "program": "dft", "energy_above_hull_meV_per_atom": 45, "magnetic_order": "antiferromagnetic"}, "notes_on_the_results": {"notes": ["The fit is too poor for any of the figures below to be given as a value. Such a misfit comes from couplings of more than two spins, from orbitals that are filled differently in different orders, or from longer couplings than could be fitted.", "They are fitted to E = −Σ J e·e over pairs of unit vectors, so a positive J favours parallel spins. There are 2 couplings, out to 7.3 Å, which take in those of longer bonds. Of the couplings, 1 is too small to tell from none, and taken as none. The fit misses the energies by 0.33 meV per spin, where those energies span 1.0 meV per spin. The spins are Fe 4.0 μB, by the orders' net moments.", "The chief couplings in meV, each with the first atom's number of such neighbours and how their spins lie: Fe–Fe −0.08 (6 at 7.26 Å, 67% opposed).", "All of one atom's couplings add up to: Fe +0.16 meV. In such a sum each counts as positive where it favours this order. In the model, parallel spins lie 0.32 meV per spin above this order, with the structure held.", "Cooled in UppASD, the model ends in a spiral or canted state, 0.04 meV per spin below this order. That gain is 33.3% of the cooled state's energy. In that state the Fe–Fe pairs at 7.26 Å that are parallel in this order have a mean cosine of −0.50, and the Fe–Fe pairs at 7.26 Å that are opposed in this order have a mean cosine of −0.50. The gain is under twice what the fit misses its own energies by, so it doesn't show which state is really lower.", "In a classical Monte Carlo (UppASD) the cooled state orders at 0.29 K, against 0.94 K in mean field. That state isn't the collinear order that was calculated. In one direction its order has next to no stiffness, since its layers or chains are hardly coupled or since couplings cancel, and a lone layer or chain of such spins never quite orders. So the Monte Carlo's figure is only an estimate: the temperature at which the order spreads across the finite sample that was simulated, or across one of its layers. Whether and where the real crystal orders would depend on its anisotropy and on quantum fluctuations, which are left out. The Curie–Weiss temperature is −1.9 K for these classical spins.", "The remaining notes are on the crystal's structure and ground state.", "The crystal's relaxation began in space group C2/m with 8 atoms in the primitive cell, and ended within 0.03 Å of the higher symmetry of space group P-31m.", "Its Ce comes out tetravalent, with no moment, which is doubtful in a compound without N, O, F or Cl: in our tests Ce was trivalent in all 30 such compounds that had a gap and a measured structure, though most of their formulas ask for that. So the real crystal, if it exists, may have moments on Ce, and then a narrower gap or none, whatever the method's usual error."]}, "run_times": {"this_property": ["r²SCAN+U+rVV10 single point, 9 runs (spin-polarised): from 58 s (16 atoms, 36 k-points) to 7.6 min (32 atoms, 16 k-points) on 16 vCPUs, summing to 30 min.", "r²SCAN+U+rVV10 single point (32 atoms, 18 k-points, spin-polarised): 7.5 min on 32 vCPUs (Intel Xeon).", "r²SCAN+U+rVV10 single point, with its SCF unconverged (32 atoms, 18 k-points, spin-polarised): 6.6 min on 16 vCPUs (AMD EPYC).", "UppASD, classical Heisenberg Monte Carlo temperature scan with the model's ground state (2 spins and 6 couplings per cell, supercells of some thousands of spins): 50 s on 16 vCPUs (AMD EPYC).", "Together these used 14 vCPU-hours."]}}